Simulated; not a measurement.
{"formula": "BaSiN2", "space_group": "Cmce", "property": "point defect", "of": {"defect": "Ce on Ba's site"}, "method": {"name": "r²SCAN supercell at one k-point, searched from several starting structures in PBEsol, relaxed in VASP, given its energies by single points in our DFT code, corrected for its size, and set against HSE06's band edges", "program": "VASP 6.6.1 for the supercells' structures, with our DFT code for their energies, our DFT code for the band edges and the permittivity, and pydefect 0.10.1 for the correction", "known_error": "Levels of a 4f shell weren't checked against measurement, but in r²SCAN Eu's lay 1.1 and 2.9 eV nearer the valence band, in two crystals, than an empirical model of spectra puts them; formation energies were 0.5 eV off for Schottky and Frenkel pairs, nearly all in halides, and a like calculation of neutral oxygen vacancies was 0.8 eV off. All those tests but the oxygen vacancies' had VASP's energies for the supercells, and not our DFT code's. The cells weren't relaxed again in our DFT code, which would usually change the energies only slightly. A capture's relaxation and emission peak are more sensitive to that."}, "notes": ["Those differ slightly, which adds to the error of any difference between the runs, and can by itself fail a check.", "Charges from +2 to −4 were calculated, in a supercell of 64 atoms whose images lie 9.9 Å apart. There, at one mean-value k-point, away from Γ, VASP relaxed 32 defect structures with PBEsol, and then, with r²SCAN, the best at each charge that the defect held. A relaxation stops, often at its first step in the second functional, once it is predicted to gain under 4 meV more in the first or 8 meV in the second, and that gain is counted. One that runs out of steps may have up to 50 meV left. The size correction (after Kumagai and Oba) uses a static permittivity of 14.2 to 15.8 by axis.", "Where Ce has a partly filled d or f shell, its levels are less sure, since r²SCAN misplaces such a shell. Spin–orbit coupling is left out, though it is strong in the f shell of Ce.", "The remaining notes are on the crystal's structure and ground state.", "The gap in r²SCAN is typically 20 to 30% too narrow, by our tests."], "caution": "Some of these results are doubtful; see the notes after them.", "structure": {"cell": {"a": 5.612, "b": 11.447, "c": 7.594}, "sites": [["Ba", "8f", 0, 0.1639, 0.0639], ["Si", "8f", 0, 0.0487, 0.6402], ["N", "8e", 0.25, 0.4045, 0.25], ["N", "8f", 0, 0.1012, 0.4201]], "relaxed_in": "r²SCAN", "starting_structure": "a measured one from the Crystallography Open Database"}, "values": {"host_band_gap_eV": 4.12, "stable_charges": [2, 1, 0, -1], "transition_levels": [{"charges": "+2/+1", "above_valence_band_eV": 0.39, "below_conduction_band_eV": 3.74}, {"charges": "+1/0", "above_valence_band_eV": 2.89, "below_conduction_band_eV": 1.23}, {"charges": "0/-1", "above_valence_band_eV": 3.77, "below_conduction_band_eV": 0.35}], "formation_energy_with_fermi_level_at_valence_band_top_eV": {"+2": -1.74, "+1": -1.36, "0": 1.53, "-1": 5.3, "-2": 9.76}, "formation_energy_with_fermi_level_in_mid_gap_eV": 0.7, "growth_for_these_energies": {"favours_the_defect": "most", "chemical_potentials_from_elements_at_0_K_eV": {"Ce": -1.23, "Ba": -0.73}, "in_equilibrium_with": ["solid CeN from the Materials Project", "solid Ce₁₀Si₁₇ (structure by analogy)", "solid Ce₃Si₆N₁₁ from the Materials Project"]}, "unpaired_electrons": {"+2": 0, "+1": 1, "0": 2, "-1": 3}, "capture_of_a_carrier": {"charge_before": 0, "captures": "hole", "zero_phonon_line_eV": 2.89, "relaxation_energy_eV": 0.52, "mean_phonon_energy_meV": 61, "huang_rhys_factor": null, "classical_barrier_to_nonradiative_capture_eV": null, "emission_peak_if_radiative_eV": 2.37, "emission_width_at_300_K_eV": 0.46}}, "ground_state": {"method": "r²SCAN", "program": "our DFT code", "energy_above_hull_meV_per_atom": 0, "magnetic_order": "none"}, "notes_on_the_results": {"notes": ["Aligned by the mean electrostatic potential, HSE06's valence-band top lies 0.57 eV below r²SCAN's, and its conduction-band bottom 0.21 eV above r²SCAN's, whose gap is 3.34 eV with the supercell's settings. Unless it is said below, a deep level stays put while those edges move, so its depth changes by that edge's shift.", "The formation energies and levels are from single points in our DFT code with r²SCAN, at the same k-point, on the structures that VASP relaxed: the perfect cell's and the defect's at charges of +2, +1, 0, −1, −2 and −4. The elements' energies are our DFT code's too, as the chemical potentials are. The structures, the spins, the orbitals that decide which states count and the relaxation that follows a capture are VASP's. So are r²SCAN's own gap and band edges above.", "At a charge of +2, it has 8 N at 2.48 to 3.51 Å and 2 Si at 3.31 to 3.47 Å, where Ba had 8 N at 2.80 to 3.40 Å and 2 Si at 3.31 to 3.34 Å, and lies 0.3 Å off the site. At a charge of +1, with one unpaired electron and 96% of the atoms' spin on one Ce, it has 8 N at 2.59 to 3.50 Å and 2 Si at 3.35 to 3.39 Å, where Ba had 8 N at 2.80 to 3.40 Å and 2 Si at 3.31 to 3.34 Å. At a charge of 0, with two unpaired electrons and 90% of the atoms' spin on one Ce, it has 8 N at 2.68 to 3.53 Å and 2 Si at 3.33 to 3.41 Å, where Ba had 8 N at 2.80 to 3.40 Å and 2 Si at 3.31 to 3.34 Å. At a charge of −1, with three unpaired electrons and 80% of the atoms' spin on one Ce, it has 6 N at 2.68 to 3.19 Å and 2 Si at 3.16 to 3.23 Å, where Ba had 8 N at 2.80 to 3.40 Å and 2 Si at 3.31 to 3.34 Å (of which 1 Si is now 3.69 Å away and 2 N are now 3.80 to 3.84 Å away), and lies 0.4 Å off the site.", "At a charge of 0 the defect can capture a hole from the valence-band top, which frees 2.89 eV. The atoms then move, by 2.1 amu^½ Å in mass-weighted distance, and give 0.52 eV to phonons, so the emission peaks at 2.37 eV. Of that relaxation, 0.26 eV is the correction for the cell's size, mostly for the ions' polarisation beyond it. The motion and its forces are only those within the cell. By the forces that set off that motion, the phonons' mean energy is 61 meV. That makes the band 0.42 eV wide at half its height in the cold, and 0.46 eV at 300 K. The classical barrier to capture and the Huang–Rhys factor are too sensitive to the small forces that were left on the initial structure to be given. Any error in HSE06's gap passes into these energies. Stiff modes rule the phonons' mean energy, so a Huang–Rhys factor made from it would be a lower bound. This isn't the light of a transition within Ce's own d or f shells, which wasn't calculated. In our tests in GaN, this method's emission peaks were 0.15 to 0.9 eV too low.", "With the Fermi level at the valence-band top, the formation energy is 19.64 eV at a charge of −4. By these runs that charge is never stable, and in a larger cell the defect may not keep it.", "N₂ is taken as no richer than at 1000 K and 1 bar, and all else is at 0 K. With the Fermi level less than 1.36 eV above the valence-band top its energy is below zero, so it would form until it had pushed the Fermi level back.", "The level (+2/+1) lies inside r²SCAN's own valence band, and would leave the gap if it moved with that edge to HSE06's. Each charge's spin was chosen at a k-point that splits degenerate levels, and in PBEsol unless another came close there, so a higher one may be the true one. Only the nearest neighbours are listed, so longer bonds may be left out. HSE06 often makes so wide a gap too narrow, by a few tenths of an eV or, in the widest, by over 2 eV, so levels may lie further from one edge or both than is given, and one just inside the true gap may be missed. The edges' error also passes into the formation energies of charged states, and of those with a shallow or localised carrier."]}, "run_times": {"this_property": ["Our DFT code, r²SCAN single point (16 atoms, 45 k-points): 7 s on 4 vCPUs (AMD EPYC).", "Our DFT code, HSE06 single point with band energies (16 atoms, 32 k-points, bands at 4 k-points): 44 s on 16 vCPUs (AMD EPYC).", "Our DFT code, r²SCAN single point with band energies (16 atoms, 90 k-points, bands at 4 k-points): 12 s on 4 vCPUs (AMD EPYC).", "Our DFT code, r²SCAN DFPT Γ-point phonons, permittivity and Born charges with their ground state (16 atoms, 45 k-points, further k-points of its own for the field's response): 33 s on 16 vCPUs (AMD EPYC).", "pydefect, finite-size charge corrections, 35 runs: 2 to 3 s each on 4 vCPUs, summing to 81 s.", "Our DFT code, r²SCAN single point, 7 runs (64 atoms, 1 k-point): from 28 s to 15 min (spin-polarised) on 4 vCPUs (Intel Xeon), summing to 33 min.", "Its runs, timed or not, include those on the perfect crystal, and any on an element, but not those behind its hull of competing phases."]}}